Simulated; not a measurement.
{"reaction": "BCl2I → BCl2 + I", "what": "Loss of I from dichloroiodoborane as a radical, in the gas", "about": "Each species is calculated as one uncharged molecule in vacuum, in its lowest form found, whatever its form in a real solid, liquid or vapour. Molecules are chosen to fill series, and some have never been made.", "series": ["Loss of I from MCl2I as a radical, in the gas", "Loss of X from BCl2X as a radical, in the gas", "Loss of I from BIZ2 as a radical, in the gas"], "method": {"program": "The DFT code, in Gaussian basis sets, with all electrons and scalar relativity (X2C).", "structures": "Shapes, conformers and spins were searched with the learned potential OrbMol-v2. The lowest few of each spin were then relaxed in PBE0-D3(BJ), which also gave the harmonic vibrations. That used x2c-TZVPPall on C and H, and the energies' basis on other atoms.", "energies": "Single points on those structures, each with a search for lower electronic states, in x2c-TZVPPall (quadruple zeta from K on) with added diffuse functions, and with no counterpoise correction. Open shells are unrestricted, and so is a singlet where that lowers it. Each species has the spin that is lowest in ωB97M-V, which is the main method. ωB97M(2) is a double hybrid.", "CCSD(T)": "On restricted Hartree–Fock orbitals, in x2c-TZVPPall, plus MP2's change on going to x2c-QZVPPall with added diffuse functions. Hf to Hg instead have cc-pwCVTZ-PP and cc-pwCVQZ-PP, with core potentials. The valence is correlated, with any shells just under it, and the rest is frozen. It isn't extrapolated to a complete basis.", "thermal_terms": "An ideal gas at 1 bar, of rigid rotors with PBE0-D3(BJ)'s unscaled harmonic vibrations. The entropy of modes under about 100 cm⁻¹ is damped by Grimme's formula. Only one conformer counts, so entropies and free energies of floppy molecules are rough. All the methods share these terms, and the spin–orbit shift.", "charges_and_bond_orders": "Intrinsic charges and spin populations come from the DFT code's own form of intrinsic atomic orbitals, and bond orders are Wiberg–Mayer indices in similar orbitals.", "spin_orbit_coupling": "Its shift is that of self-consistent two-component PBE0, in a triple-zeta basis with spin–orbit core potentials on heavy atoms. A light degenerate radical has its first-order lowering instead, and a free F, Cl or Br atom has its hydride's shift plus that lowering (an atom's from the DFT code's built-in PBE atom)."}, "check_against_measurements": "This reaction counts as unchecked, as the check had too few cases like it. On 36 measured main-group bond enthalpies (nearly all to H, halogens or alkyls, and none of them to Ga or In), ωB97M-V is off by a mean of 10 kJ/mol (3.1%), and passes the marks that were set beforehand.", "check_of_the_search": "Of 139 random reactions that were searched again, with 2.5 times the effort and other random starts, 0 of 263 species and 2 of 32 saddles came out over 4 kJ/mol lower. The largest fall in a barrier was 41 kJ/mol (13%). The reaction enthalpies moved by a mean of 0.1 kJ/mol (0.04%). That leaves out 1 whose repeat hadn't ended.", "products_less_reactants": {"enthalpy_at_298_K_kJ_per_mol": {"ωB97M-V": 327.2, "PBE0-D3(BJ)": 326.4, "r²SCAN-D4": 315.0, "ωB97M(2)": 334.8, "CCSD(T)": 330.1}, "agreement": "The 5 values agree on its sign. They span 20 kJ/mol, or 6% of ωB97M-V's.", "its_parts_kJ_per_mol": {"ωB97M-V electronic energy": 362.1, "spin–orbit shift": -31.8, "PBE0-D3(BJ) zero-point energy": -5.9, "heating to 298 K": 2.8}, "PBE0-D3(BJ)_entropy_at_298_K_J_per_mol_K": 132, "ωB97M-V_Gibbs_energy_at_1_bar_kJ_per_mol": {"298 K": 288, "500 K": 261, "700 K": 234}, "D3(BJ)_dispersion's_part_of_PBE0's_value_kJ_per_mol": 7.3}, "the_broken_bond_in_PBE0-D3(BJ)": {"ligand": "I", "distances_Å": {"B–I": 2.118}, "bond_order": 1.23, "relaxed_force_constant_N_per_m": 230, "ligand's_intrinsic_charge_e": 0.08, "ligand's_Bader_charge_e": -0.22, "electronic_energy_to_part_the_unrelaxed_fragments_kJ_per_mol": 363, "their_relaxation_afterwards_kJ_per_mol": {"the rest": -3, "the ligand": 0}}, "ceilings_on_the_rate": {"method": "A rough ceiling, as no path was searched: the equilibrium constant, times the rate at which the two products would rejoin if every collision of hard spheres 5 Å across did so, and at most kT/h. A barrier to rejoining, a change of spin or the need to line up makes the real rate lower, perhaps by powers of ten. It's the forward rate alone, in the high-pressure limit, so a small molecule at a reactor's pressure can be far slower, and a surface far faster. The rates aren't checked against measurements, and an error of 10 kJ/mol changes one 8-fold at 300 °C. The methods share their entropies, whose error can be tenfold too, and isn't in the spread.", "200 °C": {"log10_of_the_rate_per_s": {"ωB97M-V": -19.5, "PBE0-D3(BJ)": -19.4, "r²SCAN-D4": -18.1, "ωB97M(2)": -20.3, "CCSD(T)": -19.8}, "spread_across_methods_in_powers_of_ten": 2.2, "in_ωB97M-V": {"set_by": "the products' parting", "ΔH_kJ_per_mol": 327, "log10_of_the_prefactor_of_exp(−ΔH/RT)_per_s": 16.6}}, "300 °C": {"log10_of_the_rate_per_s": {"ωB97M-V": -13.2, "PBE0-D3(BJ)": -13.1, "r²SCAN-D4": -12.1, "ωB97M(2)": -13.9, "CCSD(T)": -13.5}, "spread_across_methods_in_powers_of_ten": 1.8, "in_ωB97M-V": {"set_by": "the products' parting", "ΔH_kJ_per_mol": 327, "log10_of_the_prefactor_of_exp(−ΔH/RT)_per_s": 16.6}}, "400 °C": {"log10_of_the_rate_per_s": {"ωB97M-V": -8.8, "PBE0-D3(BJ)": -8.8, "r²SCAN-D4": -7.9, "ωB97M(2)": -9.4, "CCSD(T)": -9.0}, "spread_across_methods_in_powers_of_ten": 1.5, "in_ωB97M-V": {"set_by": "the products' parting", "ΔH_kJ_per_mol": 327, "log10_of_the_prefactor_of_exp(−ΔH/RT)_per_s": 16.5}}}, "species": [{"species": "BCl2I", "name": "dichloroiodoborane", "formula": "BCl2I", "spin": "singlet", "starts_relaxed": {"by the learned potential": 16, "by DFT, until clearly higher": 3}, "in_PBE0-D3(BJ)": {"bonds_to_the_centre": [{"ligand": "Cl", "count": 2, "distances_Å": {"B–Cl": 1.735}, "bond_order": 1.23, "relaxed_force_constant_N_per_m": 360, "ligand's_intrinsic_charge_e": -0.03}, {"ligand": "I", "count": 1, "distances_Å": {"B–I": 2.118}, "bond_order": 1.23, "relaxed_force_constant_N_per_m": 230, "ligand's_intrinsic_charge_e": 0.08}], "angles_degrees": {"Cl–B–Cl": [120], "Cl–B–I": [120]}, "centre's_charge_e": {"intrinsic": -0.01, "Bader": 1.61}, "dipole_moment_D": 0.11, "highest_filled_level_eV": -7.91, "orbital_gap_eV": 5.86, "zero_point_energy_kJ_per_mol": 17.8, "entropy_at_298_K_J_per_mol_K": 319, "strongest_harmonic_infrared_bands_[cm⁻¹,km/mol]": [[382, 3], [406, 1], [845, 350], [965, 288]], "atoms_Å": "B 0.000 0.000 0.000; Cl -1.650 -0.532 -0.055; Cl 0.895 -0.104 1.482; I 0.921 0.776 -1.742"}}, {"species": "BCl2", "name": "boron dichloride", "formula": "BCl2", "spin": "doublet", "⟨S²⟩_in_ωB97M-V": 0.752, "starts_relaxed": {"by the learned potential": 8, "by DFT, until clearly higher": 3}, "in_PBE0-D3(BJ)": {"bonds_to_the_centre": [{"ligand": "Cl", "count": 2, "distances_Å": {"B–Cl": 1.719}, "bond_order": 1.35, "relaxed_force_constant_N_per_m": 373, "ligand's_intrinsic_charge_e": -0.01}], "angles_degrees": {"Cl–B–Cl": [125]}, "centre's_charge_e": {"intrinsic": 0.02, "Bader": 1.42}, "centre's_intrinsic_spin_population": 0.88, "dipole_moment_D": 0.28, "highest_filled_level_eV": -6.45, "orbital_gap_eV": 4.4, "zero_point_energy_kJ_per_mol": 11.9, "entropy_at_298_K_J_per_mol_K": 270, "strongest_harmonic_infrared_bands_[cm⁻¹,km/mol]": [[282, 1], [703, 19], [1008, 388]], "atoms_Å": "B 0.000 0.000 0.000; Cl -1.614 -0.338 0.486; Cl 0.955 -0.980 -1.041"}}, {"species": "I", "name": "iodine atom", "formula": "I", "smiles": "[I]", "spin": "doublet", "⟨S²⟩_in_ωB97M-V": 0.753}], "run_times": ["search over shapes, conformers and spins, with the learned potential OrbMol-v2, 2 runs (3 to 4 atoms): 9 to 14 s each on 4 vCPUs (AMD EPYC, Intel Xeon).", "PBE0-D3(BJ) relaxations and vibrations, in the DFT code, 3 runs (1 to 4 atoms): 6 to 155 s each on 4 vCPUs (AMD EPYC, Intel Xeon).", "single points in four functionals, with PBE0's charges and bond orders, in the DFT code, 3 runs (1 to 4 atoms): 7 to 46 s each on 4 vCPUs (AMD EPYC).", "PBE0 single points without and with spin–orbit coupling, in the DFT code, 3 runs (1 to 4 atoms): 4 to 21 s each on 4 vCPUs (AMD EPYC).", "CCSD(T) in a triple-zeta basis, and MP2 in a quadruple-zeta one, in the DFT code (4 atoms): 14 s on 8 vCPUs (AMD EPYC).", "CCSD(T) in a triple-zeta basis, and MP2 in a quadruple-zeta one, in the DFT code, 2 runs (1 to 3 atoms): 5 to 8 s each on 4 vCPUs (AMD EPYC).", "PBE0-D3(BJ) single points of the two unrelaxed fragments, in the DFT code (3 atoms): 6 s on 4 vCPUs (AMD EPYC)."]}